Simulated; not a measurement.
{"formula": "Co7Sn8", "space_group": "P2/m", "property": "electric field gradients and quadrupole couplings", "method": {"name": "r²SCAN", "program": "dft", "known_error": "In our tests on 74 crystals, none a known magnet or with a U, 83 quadrupole couplings lay typically 10% from the measured ones, but small ones can be far off, and in four salts with nearly degenerate d orbitals Fe's Mössbauer splittings were mostly 1.6 to 3 times too large."}, "notes": ["The gradients are for atoms at rest. Vzz is the tensor's principal value of largest size. A coupling is the size of eQVzz/h, for the isotope's tabulated quadrupole moment Q (Stone, IAEA, INDC(NDS)-0833, 2021). A site's number counts its element's sites in the structure's order.", "Spin–orbit coupling is left out, which can move the gradients at and beside Sn. In our tests it moved some heavy elements' by next to nothing, and Bi's in Bi₂Se₃ by over half.", "The gradients are those of the magnetic state, whose order, uneven filling of the orbitals or slight distortion can give a site a gradient or an asymmetry that the structure's symmetry forbids. Where it makes a site's atoms differ, the largest is given. An NQR line leaves out the hyperfine field of that order, which would split it.", "The remaining notes are on the crystal's structure and ground state.", "r²SCAN puts the magnetic metals Cr, Fe and Co too low in energy beside many of their compounds, so one that has been made can seem unstable, most of all where that element is among its competing phases. r²SCAN puts grey tin, the reference for Sn, about 0.1 eV per atom too far below white tin, the metal (against the real difference in Mehl et al., arXiv:2010.07168). So a metal's formation energy can be about 0.1 eV too high for each Sn atom, as our fit to measured intermetallics also finds, with a wide scatter. That changes its energy above the hull only where elemental Sn is a competing phase.", "r²SCAN can give a metal moments that are too large, or that the real one lacks, and can choose the wrong order."], "caution": "Some of these results are doubtful; see the notes after them.", "structure": {"cell": {"a": 5.259, "b": 4.013, "c": 12.394, "beta": 100.49}, "sites": [["Co", "1a", 0, 0, 0], ["Co", "1d", 0.5, 0, 0], ["Co", "1f", 0, 0.5, 0.5], ["Co", "2m", 0.3432, 0, 0.2182], ["Co", "2n", 0.134, 0.5, 0.2862], ["Sn", "2m", 0.1669, 0, 0.8208], ["Sn", "2m", 0.2355, 0, 0.4341], ["Sn", "2n", 0.2774, 0.5, 0.073], ["Sn", "2n", 0.349, 0.5, 0.6671]], "relaxed_in": "r²SCAN", "starting_structure": "a guess, made by putting other elements into another crystal's structure, and relaxing or resizing it with learned potentials"}, "values": {"sites": {"Co1": {"Vzz_1e21_V_per_m2": 4.84, "asymmetry": 0.7, "Vzz_axis": "at 51° to its shortest bond (to Sn)", "isotope": "59Co", "quadrupole_coupling_size_MHz": 49.1, "highest_NQR_line_MHz": 9.97}, "Co2": {"Vzz_1e21_V_per_m2": -3.22, "asymmetry": 0.47, "Vzz_axis": "at 43° to its shortest bond (to Sn)", "isotope": "59Co", "quadrupole_coupling_size_MHz": 32.7, "highest_NQR_line_MHz": 6.86}, "Co3": {"Vzz_1e21_V_per_m2": 1.53, "asymmetry": 0.94, "Vzz_axis": "along b", "isotope": "59Co", "quadrupole_coupling_size_MHz": 15.6, "highest_NQR_line_MHz": 3.02}, "Co4": {"Vzz_1e21_V_per_m2": -4.76, "asymmetry": 0.6, "Vzz_axis": "towards a neighbouring Sn", "isotope": "59Co", "quadrupole_coupling_size_MHz": 48.3, "highest_NQR_line_MHz": 9.96}, "Co5": {"Vzz_1e21_V_per_m2": -4.15, "asymmetry": 0.35, "Vzz_axis": "at 80° to its shortest bond (to Co)", "isotope": "59Co", "quadrupole_coupling_size_MHz": 42.2, "highest_NQR_line_MHz": 8.92}, "Sn1": {"Vzz_1e21_V_per_m2": 14.4, "asymmetry": 0.38}, "Sn2": {"Vzz_1e21_V_per_m2": -12.4, "asymmetry": 0.35}, "Sn3": {"Vzz_1e21_V_per_m2": -18.9, "asymmetry": 0.09}, "Sn4": {"Vzz_1e21_V_per_m2": -18.0, "asymmetry": 0.36}}}, "ground_state": {"method": "r²SCAN", "program": "dft", "energy_above_hull_meV_per_atom": 80, "magnetic_order": "ferromagnetic", "kind_of_order_is_decided_in_this_method": false}, "notes_on_the_results": {"notes": ["At Co3, a coarser mesh of k-points changes the gradient by 8%.", "By Löwdin's projections, Co1's d orbitals hold 8.06 electrons, and dxy + dx²−y² − (dxz + dyz)/2 − dz² is +0.11, with z along the axis of Vzz; Co4's d orbitals hold 7.92 electrons, and dxy + dx²−y² − (dxz + dyz)/2 − dz² is −0.21, with z along the axis of Vzz; Co5's d orbitals hold 7.87 electrons, and dxy + dx²−y² − (dxz + dyz)/2 − dz² is −0.21, with z along the axis of Vzz. These counts move charge from anions to cations, so they compare only between sites with like neighbours, and to about 0.03 electron. A positive imbalance makes Vzz more positive, but uneven p orbitals, which aren't counted, often outweigh it.", "At Sn1, Sn2, Sn3 and Sn4, a coarser mesh of k-points may change the gradient by up to a quarter, or by 0.04 × 10²¹ V/m² where it is small.", "Where the asymmetry is near 1, Vzz's sign and axis say little.", "The remaining notes are on the crystal's structure and ground state.", "The magnetic order is undecided, since the lowest states are too close to rank with confidence."]}, "run_times": {"this_property": ["r²SCAN single point with electric field gradients, 2 runs (15 atoms, spin-polarised): 1.9 min (360 k-points) and 3.8 min (792 k-points) on 16 vCPUs (AMD EPYC).", "r²SCAN single point (15 atoms, 384 k-points, spin-polarised): 1.9 min on 16 vCPUs (AMD EPYC).", "Together these used 2.1 vCPU-hours."]}}